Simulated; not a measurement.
{"formula": "Cd3Ge5Cl16", "space_group": "Cm", "property": "electric field gradients and quadrupole couplings", "method": {"name": "r²SCAN+rVV10", "program": "dft", "known_error": "In our tests on 74 crystals, 83 quadrupole couplings of various elements lay typically 10% from the measured ones, and within 25% four times in five, though small ones can be far off."}, "notes": ["The gradients are for atoms at rest. Vzz is the tensor's principal value of largest size. A coupling is the size of eQVzz/h, for the isotope's tabulated quadrupole moment Q (Stone, IAEA, INDC(NDS)-0833, 2021). A site's number counts its element's sites in the structure's order.", "The remaining notes are on the crystal's structure and ground state.", "The gap of a halide in r²SCAN+rVV10 is typically 25 to 35% too narrow, by our tests."], "caution": "Some of these results are doubtful; see the notes after them.", "values": {"sites": {"Cd1": {"Vzz_1e21_V_per_m2": -1.51, "asymmetry": 0.49}, "Cd2": {"Vzz_1e21_V_per_m2": -1.84, "asymmetry": 0.88}, "Ge1": {"Vzz_1e21_V_per_m2": -6.31, "asymmetry": 0.41, "isotope": "73Ge", "quadrupole_coupling_size_MHz": 29.9, "highest_NQR_line_MHz": 4.91}, "Ge2": {"Vzz_1e21_V_per_m2": -5.58, "asymmetry": 0.78, "isotope": "73Ge", "quadrupole_coupling_size_MHz": 26.4, "highest_NQR_line_MHz": 4.18}, "Ge3": {"Vzz_1e21_V_per_m2": -5.45, "asymmetry": 0.34, "isotope": "73Ge", "quadrupole_coupling_size_MHz": 25.8, "highest_NQR_line_MHz": 4.27}, "Ge4": {"Vzz_1e21_V_per_m2": -4.77, "asymmetry": 0.36, "isotope": "73Ge", "quadrupole_coupling_size_MHz": 22.6, "highest_NQR_line_MHz": 3.72}, "Cl1": {"Vzz_1e21_V_per_m2": 6.27, "asymmetry": 0.41, "Vzz_axis": "towards a neighbouring Ge", "isotope": "35Cl", "quadrupole_coupling_size_MHz": 12.4, "highest_NQR_line_MHz": 6.37}, "Cl2": {"Vzz_1e21_V_per_m2": -3.37, "asymmetry": 0.45, "Vzz_axis": "at 76° to its shortest bond (to Ge)", "isotope": "35Cl", "quadrupole_coupling_size_MHz": 6.65, "highest_NQR_line_MHz": 3.44}, "Cl3": {"Vzz_1e21_V_per_m2": -9.93, "asymmetry": 0.36, "Vzz_axis": "at 85° to its shortest bond (to Ge)", "isotope": "35Cl", "quadrupole_coupling_size_MHz": 19.6, "highest_NQR_line_MHz": 10.0}, "Cl4": {"Vzz_1e21_V_per_m2": -6.44, "asymmetry": 0.69, "Vzz_axis": "at 85° to its shortest bond (to Cd)", "isotope": "35Cl", "quadrupole_coupling_size_MHz": 12.7, "highest_NQR_line_MHz": 6.84}, "Cl5": {"Vzz_1e21_V_per_m2": 5.23, "asymmetry": 0.36, "Vzz_axis": "towards a neighbouring Ge", "isotope": "35Cl", "quadrupole_coupling_size_MHz": 10.3, "highest_NQR_line_MHz": 5.27}, "Cl6": {"Vzz_1e21_V_per_m2": 4.94, "asymmetry": 0.42, "Vzz_axis": "towards a neighbouring Ge", "isotope": "35Cl", "quadrupole_coupling_size_MHz": 9.75, "highest_NQR_line_MHz": 5.01}, "Cl7": {"Vzz_1e21_V_per_m2": 4.99, "asymmetry": 0.57, "Vzz_axis": "at 18° to its shortest bond (to Cd)", "isotope": "35Cl", "quadrupole_coupling_size_MHz": 9.86, "highest_NQR_line_MHz": 5.19}, "Cl8": {"Vzz_1e21_V_per_m2": -10.9, "asymmetry": 0.08, "Vzz_axis": "at 89° to its shortest bond (to Cd)", "isotope": "35Cl", "quadrupole_coupling_size_MHz": 21.5, "highest_NQR_line_MHz": 10.8}, "Cl9": {"Vzz_1e21_V_per_m2": -11.6, "asymmetry": 0.83, "Vzz_axis": "at 90° to its shortest bond (to Ge)", "isotope": "35Cl", "quadrupole_coupling_size_MHz": 23.0, "highest_NQR_line_MHz": 12.7}, "Cl10": {"Vzz_1e21_V_per_m2": -11.3, "asymmetry": 0.79, "Vzz_axis": "at 89° to its shortest bond (to Ge)", "isotope": "35Cl", "quadrupole_coupling_size_MHz": 22.3, "highest_NQR_line_MHz": 12.3}, "Cl11": {"Vzz_1e21_V_per_m2": 8.89, "asymmetry": 0.72, "Vzz_axis": "towards a neighbouring Ge", "isotope": "35Cl", "quadrupole_coupling_size_MHz": 17.6, "highest_NQR_line_MHz": 9.5}, "Cl12": {"Vzz_1e21_V_per_m2": 9.34, "asymmetry": 0.81, "Vzz_axis": "towards a neighbouring Ge", "isotope": "35Cl", "quadrupole_coupling_size_MHz": 18.4, "highest_NQR_line_MHz": 10.2}}}, "structure": {"cell": {"a": 13.562, "b": 7.741, "c": 12.524, "beta": 92.18}, "sites": [["Cd", "2a", 0, 0, 0], ["Cd", "4b", 0.0688, 0.2529, 0.5075], ["Ge", "2a", 0.3064, 0, 0.5062], ["Ge", "2a", 0.4978, 0, 0.256], ["Ge", "2a", 0.8354, 0, 0.7562], ["Ge", "4b", 0.2477, 0.2399, 0.0064], ["Cl", "2a", 0.1554, 0, 0.3888], ["Cl", "2a", 0.1655, 0, 0.8846], ["Cl", "2a", 0.3141, 0, 0.1324], ["Cl", "2a", 0.5066, 0, 0.6237], ["Cl", "2a", 0.6474, 0, 0.3819], ["Cl", "2a", 0.6834, 0, 0.8682], ["Cl", "2a", 0.8486, 0, 0.1189], ["Cl", "2a", 0.9912, 0, 0.6059], ["Cl", "4b", 0.0967, 0.2481, 0.1019], ["Cl", "4b", 0.2387, 0.2244, 0.6134], ["Cl", "4b", 0.4219, 0.278, 0.8588], ["Cl", "4b", 0.4295, 0.2355, 0.3559]], "relaxed_in": "r²SCAN+rVV10", "starting_structure": "a calculated one from the Alexandria database"}, "ground_state": {"method": "r²SCAN+rVV10", "program": "dft", "energy_above_hull_meV_per_atom": 54, "magnetic_order": "none"}, "notes_on_the_results": {"notes": ["By Löwdin's projections, Cl10's p orbital along the axis of Vzz holds 1.95 electrons, and the two across it 1.75 each on average; Cl8's p orbital along the axis of Vzz holds 1.98 electrons, and the two across it 1.82 each on average; Cl9's p orbital along the axis of Vzz holds 1.95 electrons, and the two across it 1.75 each on average. These counts move charge from anions to cations, so they compare only between sites with like neighbours, and to about 0.03 electron. In our tests an imbalance of under 0.2 electron followed the gradient poorly.", "Where the asymmetry is near 1, Vzz's sign and axis say little.", "The remaining notes are on the crystal's structure and ground state.", "The crystal's strongest bonds, judged by their lengths, formed layers before its relaxation, and now form a three-dimensional network."]}, "run_times": {"this_property": ["r²SCAN+rVV10 single point with electric field gradients (24 atoms, 64 k-points): 41 s on 16 vCPUs (Intel Xeon).", "r²SCAN+rVV10 single point (24 atoms, 64 k-points): 44 s on 16 vCPUs (Intel Xeon).", "Together these used 23 vCPU-minutes."]}}